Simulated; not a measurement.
{"formula": "W5Cr", "space_group": "Cmmm", "property": "Bader charges", "method": {"name": "r²SCAN, with Bader's analysis of the density", "program": "our DFT code", "known_error": "In our tests on over 100 crystals, our DFT code's and VASP's mean charges of an element differed by 0.01 e in the median, and by about 0.3 e at most, in perchlorates, where our DFT code's match a calculation with all the electrons."}, "notes": ["A Bader charge is not an oxidation state: in a salt it's usually smaller, and in an alloy it also counts how the atoms share the space.", "Our own script averages the atoms' charges, and gives any maximum of the density on a bond between two like atoms of a non-metal or metalloid to those atoms.", "Electrons between the atoms, as in an electride, count as an atom's unless the density has a maximum there.", "The values leave out spin–orbit coupling.", "The remaining notes are on the crystal's structure and ground state.", "r²SCAN puts the magnetic metals Cr, Fe and Co too low in energy beside many of their compounds, so one that has been made can seem unstable, most of all where that element is among its competing phases."], "values": {"mean_charges_e": {"W": -0.07, "Cr": 0.35}, "mean_basin_volumes_Å3": {"W": 16.1, "Cr": 11.1}}, "structure": {"cell": {"a": 4.422, "b": 13.227, "c": 3.126}, "sites": [["W", "2a", 0, 0, 0], ["W", "4i", 0, 0.3371, 0], ["W", "4j", 0, 0.1655, 0.5], ["Cr", "2c", 0.5, 0, 0.5]], "relaxed_in": "r²SCAN", "starting_structure": "a calculated one from the Alexandria database"}, "ground_state": {"method": "r²SCAN", "program": "our DFT code", "energy_above_hull_meV_per_atom": 92, "magnetic_order": "none"}, "run_times": {"this_property": ["Our DFT code, r²SCAN single point with Bader charges (6 atoms, 972 k-points): 52 s on 4 vCPUs (AMD EPYC)."]}}